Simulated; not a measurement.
{"formula": "Ba3Cu4Al2", "space_group": "C2/m", "property": "relaxed structure and formation energy", "method": {"name": "r²SCAN", "program": "dft", "known_error": "On alloys and other crystals with few anions or none in our tests, it missed measured formation enthalpies by 0.05 eV per atom and volumes by 1.5% on average. Its competing phases and elements may have used any of our builds. Put on one zero, their energies agreed within 0.13 meV per atom in nine of ten, but about one magnetic run in fifty ended in another state."}, "notes": ["A learned potential took the relaxation's first steps, and DFT finished it. No distortion of lower symmetry was looked for, except any that an order of spins or orbitals brings, so the crystal may be unstable against one.", "The hull is built from a list of measured and predicted phases of these elements, in the same method. Most of those were relaxed by a learned potential and then loosely by DFT, which in a few left the potential's cell as it was.", "In our tests the cohesive energies of 22 transition metals missed by 0.4 eV per atom on average, and a compound carries its elements' errors in proportion.", "The states at the Fermi level are averaged over about 0.1 eV.", "A label such as Ba1 counts that element's sites, in the structure's order.", "The formation energy is relative to bcc Ba, fcc Cu and fcc Al.", "Our list of phases has no other structure of this formula, so none was compared."], "values": {"formation_energy_eV_per_atom": -0.154, "energy_above_hull_meV_per_atom": 44, "cohesive_energy_eV_per_atom": 3.36, "band_gap_eV": 0.0, "states_at_fermi_level_per_eV_per_atom": 0.62, "unenhanced_sommerfeld_coefficient_mJ_per_K2_per_mol_of_atoms": 1.46, "density_g_per_cm3": 5.09, "volume_Å3_per_atom": 26.11, "magnetic_order": "none", "dimensions_of_bonding": 3, "is_polar": false, "nearest_neighbours_Å": {"Cu–Al": 2.45, "Cu–Cu": 2.49, "Ba–Cu": 3.2}, "neighbours": {"Ba1": "8 Cu (2 at 3.20, 2 at 3.43 and 4 at 3.55 Å), 6 Al (2 at 3.80 and 4 at 3.85 Å) and 6 Ba (4 at 4.25 and 2 at 4.34 Å)", "Ba2": "6 Cu at 3.32 to 3.59 Å, 7 Ba (1 at 3.62 and 6 at 4.14 to 4.34 Å) and 4 Al (1 at 3.69, 1 at 3.76 and 2 at 3.81 Å)", "Cu1": "2 Al at 2.45 Å, 1 Cu at 2.49 Å and 6 Ba at 3.32 to 3.56 Å", "Cu2": "3 Cu (1 at 2.49 and 2 at 2.55 Å), 3 Al (1 at 2.51 and 2 at 2.56 Å) and 4 Ba (1 at 3.20, 2 at 3.55 and 1 at 3.59 Å)", "Al": "5 Cu (2 at 2.45, 1 at 2.51 and 2 at 2.56 Å) and 7 Ba at 3.69 to 3.85 Å"}, "lowest_mixture_of_other_formulas": [{"formula": "BaCu2Al", "space_group": "R-3m", "share_of_atoms": 0.889, "formation_energy_eV_per_atom": -0.224, "structure_is_by_analogy": true}, {"formula": "Ba", "share_of_atoms": 0.111}], "energy_above_that_mixture_meV_per_atom": 44}, "structure": {"cell": {"a": 11.759, "b": 4.341, "c": 9.346, "beta": 99.85}, "sites": [["Ba", "2a", 0, 0, 0], ["Ba", "4i", 0.3875, 0, 0.6104], ["Cu", "4i", 0.1241, 0, 0.6933], ["Cu", "4i", 0.2576, 0, 0.931], ["Al", "4i", 0.3094, 0, 0.2028]], "relaxed_in": "r²SCAN", "before_relaxation": {"source": "a calculated one from the Alexandria database", "space_group": "C2/m", "cell": {"a": 11.796, "b": 4.398, "c": 9.291, "beta": 100.5}, "sites": [["Ba", "2a", 0, 0, 0], ["Ba", "4i", 0.385, 0, 0.6126], ["Cu", "4i", 0.1178, 0, 0.6845], ["Cu", "4i", 0.2575, 0, 0.9287], ["Al", "4i", 0.313, 0, 0.2056]]}}, "notes_on_the_results": {"notes": ["The relaxed crystal is itself among the listed phases, one from Alexandria.", "No lower state came from starting with parallel spins."]}, "run_times": {"relaxation_and_ground_state": ["The learned potential PET-MAD, first guess at the structure, which DFT may not use (9 atoms): 12 s on 4 vCPUs (Intel Xeon).", "r²SCAN single point, 2 runs (9 atoms): 13 s (162 k-points, light settings) and 18 s (48 k-points, spin-polarised) on 4 vCPUs (AMD EPYC).", "r²SCAN single point, 3 runs (9 atoms): from 7 s (162 k-points, spin-polarised, light settings) to 14 s (432 k-points) on 16 vCPUs (AMD EPYC), summing to 33 s.", "r²SCAN relaxation, 2 runs (9 atoms): 11 s (200 k-points, 5 steps) and 22 s (432 k-points, 4 steps) on 16 vCPUs.", "r²SCAN single point with band energies (9 atoms, 200 k-points, bands at 264 k-points): 16 s on 16 vCPUs (Intel Xeon).", "Together these used 25 vCPU-minutes."]}}